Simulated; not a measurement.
{"what": "Decomposition of Ni(dmap)2 in the gas", "formula": "NiC10H24N2O2", "abbreviations": {"dmap": "1-dimethylamino-2-propoxide, C5H12NO"}, "about": "The first step by which one uncharged molecule falls into two, in the gas, which competes with atomic layer deposition. Routes of several steps, chains of radicals, reactions between molecules and those on surfaces weren't searched, and any of them can be far faster. The molecule is a precursor, a co-reactant or a possible by-product of a cycle that deposits a conductor, and may never have been made. Formulas show which atoms are joined, and no multiple bonds.", "method": {"program": "The DFT code, in Gaussian basis sets, with all electrons and scalar relativity (X2C), but for the values that are marked as in plane waves.", "search": "The learned potential OrbMol-v2 searched each species' shapes, conformers and spins. It also ranked the breaking of every bond outside a ring, and the usual eliminations, in which an atom or group moves through a ring of up to six to another that then leaves. It sought the saddles of up to six with low products. DFT followed the loss of each ligand from a metal, and what the potential found likeliest of the rest. Retro-ene steps, those that break two bonds of a ring, and most within one alkyl group weren't searched.", "structures": "The lowest few forms of each low spin, and the saddles, were relaxed in PBE0-D3(BJ), which also gave the harmonic vibrations. That used x2c-TZVPPall on C and H, and the energies' basis on other atoms.", "energies": "Single points on those structures, each with a search for lower electronic states, in x2c-TZVPPall (quadruple zeta from K on) with added diffuse functions, and with no counterpoise correction. Open shells are unrestricted, and so is a singlet where that lowers it. Each species has the spin that is lowest in ωB97M-V, which is the main method, and a saddle has the molecule's. ωB97M(2) is a double hybrid, which can fail badly for a partly filled d shell.", "CCSD(T)": "On restricted Hartree–Fock orbitals, in x2c-TZVPPall, plus MP2's change on going to x2c-QZVPPall with added diffuse functions. Hf to Hg instead have cc-pwCVTZ-PP and cc-pwCVQZ-PP, with core potentials. The valence is correlated, with any shells just under it. It isn't extrapolated to a complete basis.", "plane_waves": "Four functionals that are used on metals' surfaces are shown for comparison, and enter no rate. They are PAW single points on the same structures and spins, with 10 Å or more between periodic images, and cutoffs centred on 510 or 570 eV. RPBE has no dispersion, and optB88-vdW is close kin to rev-vdW-DF2, so their agreement shows little.", "thermal_terms": "An ideal gas of rigid rotors with unscaled harmonic vibrations, in one conformer. The entropy of modes under about 100 cm⁻¹ is damped by Grimme's formula. All the methods share these terms, and the spin–orbit shift.", "charges_and_bond_orders": "Intrinsic charges come from the DFT code's own form of intrinsic atomic orbitals, and bond orders are Wiberg–Mayer indices in similar orbitals.", "rates": "A channel with a saddle has transition-state theory's rate, with no tunnelling. One without is a rough ceiling, as no path was calculated: the equilibrium constant, times the rate at which its products would rejoin at every collision of hard spheres 5 Å across. That ceiling and kT/h cap every channel. A barrier to rejoining, a change of spin or the need to line up can make the real rate lower by powers of ten. Each is then slowed to 100 Pa of N2 by Lindemann and Hinshelwood's formula, with strong collisions and harmonic states. They're forward rates alone, and an error of 10 kJ/mol changes one 8-fold at 300 °C. The shared entropies' error can be tenfold too, and isn't in the spread."}, "check_against_measurements": "A check on 9 measured activation energies (of β-hydride elimination from alkyls of B, Al and Ga, and of the decay of SiH4, Si2H6 and GeH4) missed its marks, as only 5 gave a saddle in PBE0. With ωB97M-V added for such saddles, 9 of the same cases give one, and ωB97M-V is off by a mean of 10 kJ/mol (6.3%), and most on Si2H6, whose saddle lies under its products. Its changes between like molecules are 83% off, and too few are clear for a verdict. On 36 measured main-group bond enthalpies (nearly all to H, halogens or alkyls, and none of them to Ga or In), ωB97M-V is off by a mean of 10 kJ/mol (3.1%), and passes the marks that were set beforehand. On 30 measured transition metals' bond enthalpies (nearly all to F, Cl or methyl, and none of them to Zr or Hf), ωB97M-V is off by a mean of 18 kJ/mol (4.8%), and passes the marks that were set beforehand. Those had too few cases like this molecule's fastest channel to check it. Against 5 measured rates of silanes' and aluminium alkyls' eliminations at high pressure, the rates were off by a mean factor of 18.1 in ωB97M-V, 19.8 in PBE0-D3(BJ) and 86.0 in r²SCAN-D4. As free-energy barriers, in ωB97M-V, 8 differences between them of over 0.2 eV (0.68 on average) were 29% off, and 100% had the right sign. So ωB97M-V missed our pass mark (tenfold, with differences under 50% off and 85% right in sign). No transition metal's rate was checked, nor the slowing at low pressure.", "searched": {"starts_of_the_molecule": 74, "channels_ranked_by_the_learned_potential": 15, "saddles_sought": 4, "saddles_that_it_found": 4}, "doubts": ["Some of these results are doubtful; see the notes after them."], "channels": [{"reaction": "Ni(dmap)2 → NiH(dmap) + CH3N(CH3)CH2C(CH3)O", "how": "H moves from C to Ni through a ring of 4 atoms, and the bond between that Ni and O breaks", "products_less_the_molecule": {"enthalpy_at_298_K_kJ_per_mol": {"ωB97M-V": 226.4, "PBE0-D3(BJ)": 220.1, "r²SCAN-D4": 238.8, "ωB97M(2)": 287.5, "CCSD(T)": 270.4}, "agreement": "They agree on its sign, and span 67 kJ/mol, or 30% of ωB97M-V's.", "the_same_in_plane_waves": {"rev-vdW-DF2": 257.9, "r²SCAN+rVV10": 242.0, "optB88-vdW": 258.3, "RPBE": 162.9}, "PBE0-D3(BJ)_entropy_at_298_K_and_1_bar_J_per_mol_K": 254}, "spin": "Reaching the products' lowest spins needs a change of spin, whose crossing wasn't calculated.", "saddle": {"notes": "It's the lowest of 24 tries with the learned potential, refined in ωB97M-V. It was followed downhill to both sides in ωB97M-V. PBE0-D3(BJ) gave no saddle, so for this barrier the molecule's structure and vibrations are ωB97M-V's too. In ωB97M-V's enthalpy it lies below the separate products.", "over_the_molecule": {"enthalpy_at_298_K_kJ_per_mol": {"ωB97M-V": 165.4, "PBE0-D3(BJ)": 153.1, "r²SCAN-D4": 148.2, "ωB97M(2)": 176.2, "CCSD(T)": 166.8}, "agreement": "They agree on its sign, and span 28 kJ/mol, or 17% of ωB97M-V's.", "the_same_in_plane_waves": {"rev-vdW-DF2": 142.2, "r²SCAN+rVV10": 148.0, "optB88-vdW": 144.0, "RPBE": 136.5}, "ωB97M-V_entropy_at_298_K_and_1_bar_J_per_mol_K": 11}, "in_ωB97M-V": {"imaginary_wavenumber_cm⁻¹": 358, "breaking": [{"bond": "C–H", "length_Å": 1.451, "PBE0_order": 0.47}, {"bond": "Ni–O", "length_Å": 2.483, "PBE0_order": 0.1}], "forming": [{"bond": "Ni–H", "length_Å": 1.605, "PBE0_order": 0.26}], "atoms_Å": "Ni 0.000 0.000 0.000; C -0.357 1.154 -3.779; H 0.354 1.500 -4.532; H -0.864 2.018 -3.346; H -1.103 0.531 -4.270; C 0.329 0.357 -2.680; H 0.839 -0.498 -3.157; O -0.595 -0.086 -1.734; C 1.369 1.211 -1.965; H 0.911 2.164 -1.693; H 2.264 1.405 -2.569; N 1.746 0.542 -0.696; C 2.596 -0.630 -0.954; H 2.838 -1.108 -0.008; H 2.065 -1.342 -1.580; H 3.522 -0.327 -1.453; C 2.453 1.486 0.184; H 1.768 2.278 0.478; H 2.781 0.961 1.078; H 3.327 1.901 -0.329; C 0.476 0.876 3.459; H -0.132 1.410 4.192; H 1.401 1.432 3.325; H 0.696 -0.122 3.836; C -0.296 0.851 2.147; H 0.567 -0.118 1.497; O -0.413 1.939 1.496; C -1.513 -0.091 2.150; H -2.376 0.387 2.624; H -1.274 -1.014 2.679; N -1.780 -0.409 0.730; C -2.200 -1.798 0.517; H -1.455 -2.474 0.932; H -3.168 -1.990 0.991; H -2.278 -1.972 -0.554; C -2.782 0.508 0.154; H -3.758 0.324 0.616; H -2.465 1.528 0.347; H -2.830 0.338 -0.918"}}, "forward_rate_at_300_°C": {"log10_per_s_in_100_Pa_of_N2": {"ωB97M-V": -1.4, "PBE0-D3(BJ)": -0.3, "r²SCAN-D4": 0.2, "ωB97M(2)": -3.2, "CCSD(T)": -1.6}, "in_ωB97M-V": {"at_high_pressure": {"log10_per_s": -1.4, "Arrhenius_energy_kJ_per_mol": 170, "log10_of_the_prefactor_per_s": 14.1}, "log10_of_the_share_of_10_Pa_of_this_reactant_that_this_step_alone_would_split_at_equilibrium": -1.6}}}, {"reaction": "Ni(dmap)2 → Ni(CH3NCH2CH(CH3)O)(dmap) + CH3", "how": "a covalent bond breaks", "products_less_the_molecule": {"enthalpy_at_298_K_kJ_per_mol": {"ωB97M-V": 306.7, "PBE0-D3(BJ)": 281.9, "r²SCAN-D4": 228.2, "ωB97M(2)": 283.5}, "agreement": "They agree on its sign, and span 79 kJ/mol, or 26% of ωB97M-V's.", "the_same_in_plane_waves": {"rev-vdW-DF2": 248.9, "r²SCAN+rVV10": 230.5, "optB88-vdW": 244.9, "RPBE": 195.3}, "PBE0-D3(BJ)_entropy_at_298_K_and_1_bar_J_per_mol_K": 187}, "ceiling_on_the_forward_rate_at_300_°C": {"log10_per_s_in_100_Pa_of_N2": {"ωB97M-V": -8.2, "PBE0-D3(BJ)": -5.9, "r²SCAN-D4": -1.0, "ωB97M(2)": -6.0}, "in_ωB97M-V": {"at_high_pressure": {"log10_per_s": -8.2, "Arrhenius_energy_kJ_per_mol": 306, "log10_of_the_prefactor_per_s": 19.7}, "log10_of_the_share_of_10_Pa_of_this_reactant_that_this_step_alone_would_split_at_equilibrium": -7.1}}}, {"reaction": "Ni(dmap)2 → Ni(dmap) + dmap", "how": "a ligand leaves the metal", "products_less_the_molecule": {"enthalpy_at_298_K_kJ_per_mol": {"ωB97M-V": 438.6, "PBE0-D3(BJ)": 412.3, "r²SCAN-D4": 432.1, "ωB97M(2)": 473.1, "CCSD(T)": 487.8}, "agreement": "They agree on its sign, and span 76 kJ/mol, or 17% of ωB97M-V's.", "the_same_in_plane_waves": {"rev-vdW-DF2": 413.8, "r²SCAN+rVV10": 436.0, "optB88-vdW": 415.3, "RPBE": 326.4}, "PBE0-D3(BJ)_entropy_at_298_K_and_1_bar_J_per_mol_K": 247}, "ceiling_on_the_forward_rate_at_300_°C": {"log10_per_s_in_100_Pa_of_N2": {"ωB97M-V": -17.3, "PBE0-D3(BJ)": -14.9, "r²SCAN-D4": -16.7, "ωB97M(2)": -20.4, "CCSD(T)": -21.8}, "in_ωB97M-V": {"at_high_pressure": {"log10_per_s": -17.3, "Arrhenius_energy_kJ_per_mol": 438, "log10_of_the_prefactor_per_s": 22.6}, "log10_of_the_share_of_10_Pa_of_this_reactant_that_this_step_alone_would_split_at_equilibrium": -11.5}}}, {"reaction": "Ni(dmap)2 → Ni(dmap)(CH3) + CH3N(CH3)CH2CHO", "how": "an elimination", "products_less_the_molecule": {"enthalpy_at_298_K_kJ_per_mol": {"ωB97M-V": 236.2, "PBE0-D3(BJ)": 229.7, "r²SCAN-D4": 249.1, "ωB97M(2)": 296.1, "CCSD(T)": 274.3}, "agreement": "They agree on its sign, and span 66 kJ/mol, or 28% of ωB97M-V's.", "the_same_in_plane_waves": {"rev-vdW-DF2": 270.2, "r²SCAN+rVV10": 253.0, "optB88-vdW": 269.0, "RPBE": 166.0}, "PBE0-D3(BJ)_entropy_at_298_K_and_1_bar_J_per_mol_K": 266}, "spin": "Reaching the products' lowest spins needs a change of spin, whose crossing wasn't calculated.", "saddle": "The learned potential found a saddle, but neither PBE0-D3(BJ) nor ωB97M-V gave one from it that joins these. It has no rate."}], "these_channels_together": {"conditions": "10 Pa of the vapour in 100 Pa of N2. In ωB97M-V at 300 °C the fastest is Ni(dmap)2 → NiH(dmap) + CH3N(CH3)CH2C(CH3)O, which has the rate of its saddle. It's for single molecules, with no oligomer counted.", "fastest_of_them_at_300_°C": "the same in every method", "log10_of_the_forward_rate_per_s": {"100 °C": {"ωB97M-V": -9.7, "PBE0-D3(BJ)": -8.0, "r²SCAN-D4": -10.4, "ωB97M(2)": -17.2, "CCSD(T)": -14.8}, "200 °C": {"ωB97M-V": -4.7, "PBE0-D3(BJ)": -3.3, "r²SCAN-D4": -3.3, "ωB97M(2)": -8.7, "CCSD(T)": -6.8}, "300 °C": {"ωB97M-V": -1.4, "PBE0-D3(BJ)": -0.3, "r²SCAN-D4": 0.2, "ωB97M(2)": -3.2, "CCSD(T)": -1.6}, "400 °C": {"ωB97M-V": 0.9, "PBE0-D3(BJ)": 1.8, "r²SCAN-D4": 2.5, "ωB97M(2)": 0.1, "CCSD(T)": 0.8}}, "spread_across_methods_in_powers_of_ten": {"100 °C": 9.2, "200 °C": 5.4, "300 °C": 3.4, "400 °C": 2.4}, "°C_at_which_the_forward_rate_reaches_0.01_per_s": {"ωB97M-V": 280, "PBE0-D3(BJ)": 240, "r²SCAN-D4": 230, "ωB97M(2)": 330, "CCSD(T)": 290}, "°C_at_which_Ni(dmap)2 → NiH(dmap) + CH3N(CH3)CH2C(CH3)O_alone_would_split_1%_of_10_Pa_of_its_reactant_at_equilibrium": {"ωB97M-V": 280, "PBE0-D3(BJ)": 265, "r²SCAN-D4": 310, "ωB97M(2)": 430, "CCSD(T)": 390}}, "species": [{"species": "Ni(dmap)2", "spin_in_ωB97M-V": "singlet", "spins_relaxed_in_DFT": ["singlet", "triplet"], "other_low_spins'_electronic_energies_over_it_kJ_per_mol": {"triplet": {"ωB97M-V": 15.9, "PBE0-D3(BJ)": 7.4, "r²SCAN-D4": 21.7, "ωB97M(2)": 67.7}}, "in_PBE0-D3(BJ)": {"ligands": [{"ligand": "dmap", "count": 2, "distances_Å": {"Ni–N": [1.952], "Ni–O": [1.834]}, "summed_bond_order": 0.8, "intrinsic_charge_e": -0.48}], "centre's_charge_e": {"intrinsic": 0.96, "Bader": 1.0}, "dipole_moment_D": 0.37, "highest_filled_level_eV": -5.26, "orbital_gap_eV": 5.01, "zero_point_energy_kJ_per_mol": 911.9, "entropy_at_298_K_J_per_mol_K": 545, "atoms_Å": "Ni 0.000 0.000 0.000; C -0.237 -0.495 -3.990; H 0.439 -0.219 -4.804; H -1.117 0.152 -4.026; H -0.566 -1.522 -4.150; C 0.435 -0.380 -2.634; H 1.332 -1.030 -2.656; O -0.426 -0.754 -1.616; C 0.885 1.046 -2.365; H 0.031 1.707 -2.527; H 1.713 1.378 -3.006; N 1.258 1.158 -0.942; C 2.601 0.624 -0.696; H 2.791 0.651 0.375; H 2.660 -0.406 -1.044; H 3.353 1.223 -1.225; C 1.204 2.547 -0.486; H 0.208 2.947 -0.668; H 1.399 2.569 0.584; H 1.941 3.155 -1.024; C -0.138 0.852 3.934; H -0.820 1.682 3.738; H 0.837 1.269 4.189; H -0.506 0.286 4.794; C -0.012 -0.018 2.697; H 0.665 -0.858 2.952; O 0.476 0.706 1.624; C -1.358 -0.597 2.295; H -2.073 0.226 2.224; H -1.750 -1.341 3.001; N -1.232 -1.182 0.946; C -0.611 -2.509 0.994; H 0.354 -2.449 1.494; H -1.253 -3.212 1.539; H -0.463 -2.856 -0.027; C -2.535 -1.286 0.289; H -3.187 -1.974 0.839; H -3.000 -0.303 0.253; H -2.383 -1.637 -0.730"}}, {"species": "Ni(dmap)", "spin_in_ωB97M-V": "doublet", "spins_relaxed_in_DFT": ["doublet", "quartet"], "in_PBE0-D3(BJ)": {"ligands": [{"ligand": "dmap", "count": 1, "distances_Å": {"Ni–N": [1.996], "Ni–O": [1.836]}, "summed_bond_order": 0.81, "intrinsic_charge_e": -0.57}], "centre's_charge_e": {"intrinsic": 0.58, "Bader": 0.57}, "atoms_Å": "Ni 0.000 0.000 0.000; C -2.979 2.409 -0.880; H -3.976 2.187 -1.272; H -2.589 3.284 -1.399; H -3.060 2.655 0.182; C -2.020 1.245 -1.070; H -1.997 1.015 -2.154; O -0.758 1.560 -0.603; C -2.586 0.011 -0.348; H -3.532 -0.323 -0.797; H -2.772 0.289 0.693; N -1.623 -1.115 -0.328; C -1.552 -1.754 -1.643; H -1.245 -1.025 -2.391; H -0.821 -2.561 -1.620; H -2.530 -2.167 -1.926; C -2.014 -2.101 0.675; H -3.003 -2.523 0.451; H -1.287 -2.914 0.695; H -2.045 -1.631 1.657"}}, {"species": "dmap", "spin_in_ωB97M-V": "doublet", "in_PBE0-D3(BJ)": {"bond_lengths_Å": {"C–H": [1.09, 1.1, 1.11], "C–C": [1.53, 1.64], "C–O": [1.32], "C–N": [1.4, 1.44]}, "atoms_Å": "C 0.000 0.000 0.000; H -0.918 -0.190 -0.556; H -0.071 -0.515 0.960; H 0.838 -0.411 -0.568; C 0.158 1.503 0.215; H 0.335 2.015 -0.752; O -0.798 2.058 0.932; C 1.579 1.681 1.003; H 1.490 1.083 1.910; H 2.307 1.230 0.324; N 1.940 2.998 1.321; C 1.183 3.570 2.401; H 1.536 4.580 2.611; H 0.110 3.595 2.144; H 1.299 2.962 3.299; C 2.140 3.880 0.199; H 1.192 4.170 -0.277; H 2.645 4.788 0.532; H 2.767 3.392 -0.548"}}, {"species": "Ni(CH3NCH2CH(CH3)O)(dmap)", "spin_in_ωB97M-V": "doublet", "spins_relaxed_in_DFT": ["doublet", "quartet"], "other_low_spins'_electronic_energies_over_it_kJ_per_mol": {"quartet": {"ωB97M-V": 34.6, "PBE0-D3(BJ)": 30.3, "r²SCAN-D4": 57.1, "ωB97M(2)": 109.8}}, "in_PBE0-D3(BJ)": {"ligands": [{"ligand": "dmap", "count": 1, "distances_Å": {"Ni–N": [1.958], "Ni–O": [1.822]}, "summed_bond_order": 0.78, "intrinsic_charge_e": -0.44}, {"ligand": "CH3NCH2CH(CH3)O", "count": 1, "distances_Å": {"Ni–N": [1.774], "Ni–O": [1.819]}, "summed_bond_order": 1.25, "intrinsic_charge_e": -0.61}], "centre's_charge_e": {"intrinsic": 1.05, "Bader": 1.09}, "atoms_Å": "Ni 0.000 0.000 0.000; C -0.440 3.936 -0.729; H -1.218 3.740 -1.471; H -0.755 4.769 -0.095; H 0.466 4.231 -1.259; C -0.170 2.684 0.083; H 0.603 2.935 0.834; O 0.249 1.648 -0.738; C -1.414 2.214 0.812; H -1.737 2.878 1.624; H -2.224 2.130 0.084; N -1.151 0.856 1.332; C -0.383 0.902 2.581; H 0.544 1.452 2.428; H -0.149 -0.118 2.880; H -0.966 1.397 3.367; C -2.400 0.127 1.564; H -2.972 0.088 0.639; H -2.994 0.630 2.335; H -2.158 -0.889 1.869; C 1.692 -0.251 -2.320; H 1.275 -0.661 -3.249; H 2.760 -0.507 -2.305; H 1.568 0.830 -2.306; N 1.036 -0.817 -1.187; C 1.044 -2.250 -1.072; H 2.015 -2.666 -1.368; H 0.287 -2.661 -1.760; C 0.653 -2.566 0.365; H 1.567 -2.467 0.978; C 0.119 -3.974 0.530; H 0.858 -4.721 0.230; H -0.145 -4.152 1.573; H -0.781 -4.105 -0.077; O -0.299 -1.629 0.753"}}, {"species": "CH3", "spin_in_ωB97M-V": "doublet", "in_PBE0-D3(BJ)": {"bond_lengths_Å": {"C–H": [1.08]}, "atoms_Å": "C 0.000 0.000 0.000; H 0.208 0.568 0.894; H -0.318 -1.029 0.076; H 0.110 0.460 -0.970"}}, {"species": "NiH(dmap)", "spin_in_ωB97M-V": "triplet", "spins_relaxed_in_DFT": ["singlet", "triplet"], "other_low_spins'_electronic_energies_over_it_kJ_per_mol": {"broken-symmetry singlet": {"ωB97M-V": 34.1, "PBE0-D3(BJ)": 35.5, "r²SCAN-D4": 35.4, "ωB97M(2)": 11.8}}, "in_PBE0-D3(BJ)": {"ligands": [{"ligand": "dmap", "count": 1, "distances_Å": {"Ni–N": [2.075], "Ni–O": [1.804]}, "summed_bond_order": 0.79, "intrinsic_charge_e": -0.53}, {"ligand": "H", "count": 1, "distances_Å": {"Ni–H": [1.551]}, "summed_bond_order": 0.67, "intrinsic_charge_e": -0.48}], "centre's_charge_e": {"intrinsic": 1.02, "Bader": 0.93}, "atoms_Å": "Ni 0.000 0.000 0.000; C -2.400 -0.776 -3.102; H -2.477 -1.608 -3.807; H -1.932 0.072 -3.607; H -3.405 -0.480 -2.804; C -1.594 -1.157 -1.875; H -2.104 -2.008 -1.391; O -1.509 -0.093 -0.983; C -0.184 -1.590 -2.271; H 0.228 -0.828 -2.939; H -0.171 -2.553 -2.799; N 0.679 -1.637 -1.081; C 0.407 -2.818 -0.265; H 1.005 -2.771 0.644; H 0.651 -3.736 -0.816; H -0.645 -2.843 0.015; C 2.092 -1.587 -1.432; H 2.689 -1.556 -0.520; H 2.387 -2.464 -2.022; H 2.295 -0.688 -2.014; H 0.814 0.035 1.320"}}, {"species": "CH3N(CH3)CH2C(CH3)O", "spin_in_ωB97M-V": "singlet", "in_PBE0-D3(BJ)": {"bond_lengths_Å": {"C–H": [1.09, 1.1], "C–C": [1.5, 1.52], "C–O": [1.21], "C–N": [1.44, 1.45]}, "atoms_Å": "C 0.000 0.000 0.000; H 0.168 -0.754 0.771; H -0.017 0.995 0.439; H -0.969 -0.239 -0.445; C 1.076 -0.076 -1.044; O 1.817 0.845 -1.279; C 1.160 -1.358 -1.855; H 2.129 -1.361 -2.379; H 0.379 -1.277 -2.620; N 0.920 -2.551 -1.080; C 0.623 -3.688 -1.920; H 0.402 -4.557 -1.297; H 1.458 -3.955 -2.590; H -0.254 -3.479 -2.534; C 2.031 -2.830 -0.197; H 1.795 -3.689 0.434; H 2.225 -1.975 0.453; H 2.961 -3.050 -0.748"}}, {"species": "Ni(dmap)(CH3)", "spin_in_ωB97M-V": "triplet", "spins_relaxed_in_DFT": ["singlet", "triplet"], "other_low_spins'_electronic_energies_over_it_kJ_per_mol": {"broken-symmetry singlet": {"ωB97M-V": 38.2, "PBE0-D3(BJ)": 37.8, "r²SCAN-D4": 36.1, "ωB97M(2)": 14.1}}, "in_PBE0-D3(BJ)": {"ligands": [{"ligand": "CH3", "count": 1, "distances_Å": {"Ni–C": [1.952]}, "summed_bond_order": 0.64, "intrinsic_charge_e": -0.57}, {"ligand": "dmap", "count": 1, "distances_Å": {"Ni–N": [2.091], "Ni–O": [1.805]}, "summed_bond_order": 0.78, "intrinsic_charge_e": -0.53}], "centre's_charge_e": {"intrinsic": 1.1, "Bader": 0.99}, "atoms_Å": "Ni 0.000 0.000 0.000; C 0.472 1.139 -1.514; H 1.274 0.717 -2.127; H 0.831 2.110 -1.150; H -0.376 1.340 -2.176; C -0.732 -2.472 3.056; H -1.636 -3.026 2.804; H -0.103 -3.103 3.690; H -1.025 -1.584 3.622; C -0.011 -2.063 1.786; H 0.261 -2.987 1.245; O -0.822 -1.270 0.984; C 1.266 -1.296 2.117; H 1.014 -0.513 2.837; H 2.040 -1.936 2.563; N 1.775 -0.629 0.910; C 2.697 0.451 1.235; H 2.998 0.957 0.318; H 2.203 1.173 1.885; H 3.592 0.072 1.744; C 2.413 -1.577 0.002; H 1.711 -2.364 -0.269; H 3.295 -2.033 0.470; H 2.718 -1.058 -0.906"}}, {"species": "CH3N(CH3)CH2CHO", "spin_in_ωB97M-V": "singlet", "in_PBE0-D3(BJ)": {"bond_lengths_Å": {"C–H": [1.09, 1.1, 1.11], "C–N": [1.44, 1.45], "C–C": [1.51], "C–O": [1.2]}, "atoms_Å": "C 0.000 0.000 0.000; H -0.570 0.509 -0.779; H 0.089 0.676 0.852; H -0.573 -0.885 0.326; N 1.316 -0.335 -0.492; C 2.127 -0.944 0.539; H 3.131 -1.146 0.161; H 1.703 -1.896 0.901; H 2.218 -0.264 1.387; C 1.262 -1.161 -1.670; H 0.941 -2.199 -1.480; H 0.542 -0.728 -2.375; C 2.583 -1.182 -2.395; H 3.188 -0.260 -2.260; O 2.961 -2.086 -3.087"}}], "relaxed_again_in_plane_waves": {"method": "From the same search, relaxed in rev-vdW-DF2 with the spin held, and with vibrations by finite differences. Its entropy is harmonic, at 1 bar, with softer modes raised to 50 cm⁻¹.", "species": [{"species": "Ni(dmap)2", "in_rev-vdW-DF2": {"spin": "singlet", "entropy_at_298_K_J_per_mol_K": 552, "wavenumbers_cm⁻¹_(imaginary_as_negative)": "37 69 85 125 141 145 184 195 210 228 228 232 249 256 263 266 292 295 301 315 365 372 401 418 419 486 487 498 510 530 541 608 656 817 823 849 850 900 901 929 929 973 974 996 997 1060 1060 1071 1073 1082 1085 1121 1125 1163 1163 1171 1175 1231 1234 1251 1252 1287 1287 1303 1304 1343 1343 1349 1349 1374 1375 1400 1402 1417 1418 1426 1427 1430 1432 1442 1442 1443 1444 1446 1446 1459 1459 2750 2752 2892 2893 2897 2898 2907 2909 2935 2935 2981 2981 3002 3003 3015 3015 3018 3018 3018 3019 3057 3057 3061 3061"}, "other_low_spins'_electronic_energies_over_it_kJ_per_mol": {"triplet": {"rev-vdW-DF2": 61.0, "r²SCAN+rVV10": 23.6, "optB88-vdW": 57.5, "RPBE": 29.4}}}]}, "notes_on_the_results": {"doubts": ["The total lacks Ni(dmap)2 → Ni(dmap)(CH3) + CH3N(CH3)CH2CHO, which has no rate but may be faster.", "The fastest channel, Ni(dmap)2 → NiH(dmap) + CH3N(CH3)CH2C(CH3)O, needs a change of spin, so its real rate may be lower by many powers of ten.", "ωB97M-V's energy of Ni(dmap)2 → NiH(dmap) + CH3N(CH3)CH2C(CH3)O is 44 kJ/mol below CCSD(T)'s 293 (both electronic), so the main value is unsure.", "The energy of Ni(dmap)2 → NiH(dmap) + CH3N(CH3)CH2C(CH3)O by ωB97M(2) lies 49 kJ/mol outside the other functionals' 243 to 262 (all electronic). Either side may be wrong.", "In ωB97M-V, the saddle of Ni(dmap)2 → NiH(dmap) + CH3N(CH3)CH2C(CH3)O is a mixture of spins (⟨S²⟩ is 0.34, against 0.00 for a pure singlet), and its energy isn't corrected for that.", "ωB97M-V's energy of Ni(dmap)2 → Ni(dmap) + dmap is 49 kJ/mol below CCSD(T)'s 503 (both electronic), so the main value is unsure.", "ωB97M-V's energy of Ni(dmap)2 → Ni(dmap)(CH3) + CH3N(CH3)CH2CHO is 38 kJ/mol below CCSD(T)'s 294 (both electronic), so the main value is unsure.", "The energy of Ni(dmap)2 → Ni(dmap)(CH3) + CH3N(CH3)CH2CHO by ωB97M(2) lies 47 kJ/mol outside the other functionals' 249 to 269 (all electronic). Either side may be wrong.", "In ωB97M-V the triplet of Ni(dmap)2 is only 16 kJ/mol higher, which is too little to be sure of its spin.", "The DFT code warned of Ni(dmap) in CCSD(T) (large singles), so that method's value is less sure."]}, "run_times": ["search over shapes, conformers and spins, with the learned potential OrbMol-v2, 2 runs (35 to 39 atoms): 276 to 280 s each on 16 vCPUs (AMD EPYC, Intel Xeon).", "rev-vdW-DF2 relaxations and vibrations in plane waves, in the DFT code (39 atoms): 3,249 s on 16 vCPUs (AMD EPYC).", "single points in four functionals in plane waves, in the DFT code, 11 runs (24 to 39 atoms): 115 to 645 s each on 16 vCPUs (AMD EPYC, Intel Xeon).", "PBE0-D3(BJ) relaxations and vibrations, in the DFT code, 2 runs (35 to 39 atoms): 1,549 to 2,087 s each on 16 vCPUs (AMD EPYC).", "single points in four functionals, with PBE0's charges and bond orders, in the DFT code, 6 runs (35 to 39 atoms): 335 to 833 s each on 16 vCPUs (AMD EPYC).", "survey of the ways to fall apart, with the learned potential OrbMol-v2 (39 atoms): 81 s on 16 vCPUs (AMD EPYC).", "CCSD(T) in a triple-zeta basis, and MP2 in a quadruple-zeta one, in the DFT code, 6 runs (20 to 39 atoms): 93 to 201 s each on one H200.", "search over shapes, conformers and spins, with the learned potential OrbMol-v2, 7 runs (4 to 24 atoms): 16 to 289 s each on 4 vCPUs (AMD EPYC, Intel Xeon).", "PBE0-D3(BJ) relaxations and vibrations, in the DFT code, 5 runs (18 to 24 atoms): 90 to 1,013 s each on 8 vCPUs (AMD EPYC).", "single points in four functionals, with PBE0's charges and bond orders, in the DFT code, 7 runs (18 to 24 atoms): 47 to 945 s each on 8 vCPUs (AMD EPYC).", "single points in four functionals in plane waves, in the DFT code, 6 runs (4 to 21 atoms): 67 to 235 s each on 8 vCPUs (AMD EPYC).", "CCSD(T) in a triple-zeta basis, and MP2 in a quadruple-zeta one, in the DFT code, in which at least one calculation stopped for want of memory (19 atoms): 86 s on 16 vCPUs (AMD EPYC).", "CCSD(T) in a triple-zeta basis, and MP2 in a quadruple-zeta one, in the DFT code (19 atoms): 698 s on 32 vCPUs (AMD EPYC).", "PBE0-D3(BJ) relaxations and vibrations, in the DFT code, 2 runs (4 to 15 atoms): 8 to 84 s each on 4 vCPUs (AMD EPYC).", "single points in four functionals, with PBE0's charges and bond orders, in the DFT code, 2 runs (4 to 15 atoms): 8 to 55 s each on 4 vCPUs (AMD EPYC).", "CCSD(T) in a triple-zeta basis, and MP2 in a quadruple-zeta one, in the DFT code (4 atoms): 4 s on 4 vCPUs (AMD EPYC).", "search for a saddle point, with the learned potential OrbMol-v2, 4 runs (39 atoms): 751 to 1,462 s each on 16 vCPUs (AMD EPYC).", "CCSD(T) in a triple-zeta basis, and MP2 in a quadruple-zeta one, in the DFT code, 2 runs (15 to 18 atoms): 42 to 115 s each on 16 vCPUs (AMD EPYC).", "PBE0-D3(BJ) saddle search and vibrations, in the DFT code, 2 runs (39 atoms): 1,164 to 1,188 s each on 16 vCPUs (AMD EPYC).", "ωB97M-V saddle search, relaxations and vibrations, in the DFT code, 2 runs (39 atoms): 71 to 343 s each on one H200.", "single points in four functionals in plane waves, in the DFT code, in which at least one calculation stopped for want of memory (24 atoms): 75 s on 8 vCPUs (AMD EPYC)."]}